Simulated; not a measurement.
{"formula": "AlPO4", "space_group": "P2_1", "property": "infrared spectrum", "method": {"name": "r²SCAN, from the harmonic vibrations at Γ and the Born charges", "program": "dft", "known_error": "In our tests of r²SCAN on 200 measured infrared and Raman lines of 41 crystals, half of the frequencies were within 1.6% and nine in ten within 7%, soft ones worst, but no intensity was compared with a measurement."}, "notes": ["By symmetry, the optical modes are 17A + 16B, seen in both Raman and infrared spectra.", "Only a few kinds of bond are examined in naming a mode's motion, so it may also stretch others.", "The lines are at their harmonic, transverse frequencies. Stability away from Γ wasn't calculated. Intensities are areas, averaged over directions and for a mole of the formula as it's written. A relative one has the largest as 100. Brackets give the direction of the field that is absorbed. Only the main shares of the kinetic energy are given.", "The remaining notes are on the crystal's structure and ground state.", "A real form can lie above another if it is made at high pressure or temperature. DFT can also misrank two forms, as r²SCAN puts rutile above anatase, and hcp Co above bcc.", "The gap in r²SCAN is typically 20 to 30% too narrow, by our tests."], "caution": "Some of these results are doubtful; see the notes after them.", "structure": {"cell": {"a": 4.982, "b": 8.299, "c": 5.09, "beta": 119.03}, "sites": [["Al", "2a", 0.0743, 0, 0.3319], ["P", "2a", 0.2536, 0.6258, 0.3234], ["O", "2a", 0.0687, 0.5162, 0.418], ["O", "2a", 0.1501, 0.7994, 0.308], ["O", "2a", 0.203, 0.5718, 1.0158], ["O", "2a", 0.4049, 0.1149, 0.4502]], "relaxed_in": "r²SCAN", "starting_structure": "a calculated one from the Materials Project"}, "values": {"infrared_active_lines": 33, "strongest_line_cm-1": 1107, "its_intensity_km_per_mol": 1046, "total_intensity_km_per_mol": 4523, "highest_polar_longitudinal_frequency_cm-1": 1282, "lines": [{"frequency_cm-1": 46, "symmetry": "A (∥ b)", "relative_intensity": 0, "raman_active": true, "kinetic_energy": "O 62%, P 21%, Al 18%", "motion": "shifts PO₄ groups"}, {"frequency_cm-1": 55, "symmetry": "B (⊥ b)", "relative_intensity": 0, "raman_active": true, "kinetic_energy": "O 99%", "motion": "turns PO₄ groups"}, {"frequency_cm-1": 81, "symmetry": "A (∥ b)", "relative_intensity": 0, "raman_active": true, "kinetic_energy": "O 71%, P 15%"}, {"frequency_cm-1": 111, "symmetry": "B (⊥ b)", "relative_intensity": 0, "raman_active": true, "kinetic_energy": "O 97%", "motion": "turns PO₄ groups"}, {"frequency_cm-1": 168, "symmetry": "A (∥ b)", "relative_intensity": 0, "raman_active": true, "kinetic_energy": "O 84%"}, {"frequency_cm-1": 200, "symmetry": "B (⊥ b)", "relative_intensity": 0, "raman_active": true, "kinetic_energy": "O 84%", "motion": "turns PO₄ groups"}, {"frequency_cm-1": 211, "symmetry": "A (∥ b)", "relative_intensity": 0, "raman_active": true, "kinetic_energy": "O 84%", "motion": "turns PO₄ groups"}, {"frequency_cm-1": 260, "symmetry": "A (∥ b)", "relative_intensity": 1, "raman_active": true, "kinetic_energy": "O 96%", "motion": "turns PO₄ groups"}, {"frequency_cm-1": 308, "symmetry": "B (⊥ b)", "relative_intensity": 0, "raman_active": true, "kinetic_energy": "O 79%, P 17%", "motion": "shifts PO₄ groups"}, {"frequency_cm-1": 355, "symmetry": "A (∥ b)", "relative_intensity": 1, "raman_active": true, "kinetic_energy": "O 81%, Al 18%", "motion": "bends PO₄ groups"}, {"frequency_cm-1": 391, "symmetry": "B (⊥ b)", "relative_intensity": 0, "raman_active": true, "kinetic_energy": "O 98%", "motion": "bends PO₄ groups"}, {"frequency_cm-1": 395, "symmetry": "A (∥ b)", "relative_intensity": 0, "raman_active": true, "kinetic_energy": "O 86%", "motion": "bends PO₄ groups"}, {"frequency_cm-1": 406, "symmetry": "B (⊥ b)", "relative_intensity": 14, "raman_active": true, "kinetic_energy": "O 71%, Al 29%", "motion": "bends PO₄ groups"}, {"frequency_cm-1": 431, "symmetry": "B (⊥ b)", "relative_intensity": 17, "raman_active": true, "kinetic_energy": "Al 47%, O 41%"}, {"frequency_cm-1": 431, "symmetry": "A (∥ b)", "relative_intensity": 12, "raman_active": true, "kinetic_energy": "O 58%, Al 35%"}, {"frequency_cm-1": 458, "symmetry": "A (∥ b)", "relative_intensity": 17, "raman_active": true, "kinetic_energy": "O 57%, Al 34%", "motion": "bends PO₄ groups"}, {"frequency_cm-1": 472, "symmetry": "A (∥ b)", "relative_intensity": 1, "raman_active": true, "kinetic_energy": "O 76%", "motion": "bends PO₄ groups"}, {"frequency_cm-1": 473, "symmetry": "B (⊥ b)", "relative_intensity": 18, "raman_active": true, "kinetic_energy": "O 79%", "motion": "bends PO₄ groups"}, {"frequency_cm-1": 487, "symmetry": "B (⊥ b)", "relative_intensity": 16, "raman_active": true, "kinetic_energy": "O 47%, Al 47%"}, {"frequency_cm-1": 660, "symmetry": "B (⊥ b)", "relative_intensity": 1, "raman_active": true, "kinetic_energy": "P 39%, O 31%, Al 30%", "motion": "bends PO₄ groups"}, {"frequency_cm-1": 696, "symmetry": "A (∥ b)", "relative_intensity": 3, "raman_active": true, "kinetic_energy": "Al 40%, P 39%, O 21%", "motion": "stretches Al–O"}, {"frequency_cm-1": 712, "symmetry": "B (⊥ b)", "relative_intensity": 6, "raman_active": true, "kinetic_energy": "Al 37%, P 33%, O 30%", "motion": "stretches Al–O"}, {"frequency_cm-1": 712, "symmetry": "A (∥ b)", "relative_intensity": 1, "raman_active": true, "kinetic_energy": "Al 37%, P 32%, O 31%", "motion": "stretches Al–O"}, {"frequency_cm-1": 726, "symmetry": "A (∥ b)", "relative_intensity": 4, "raman_active": true, "kinetic_energy": "P 34%, Al 34%, O 32%", "motion": "stretches Al–O"}, {"frequency_cm-1": 745, "symmetry": "B (⊥ b)", "relative_intensity": 5, "raman_active": true, "kinetic_energy": "O 41%, Al 32%, P 28%", "motion": "bends PO₄ groups"}, {"frequency_cm-1": 1103, "symmetry": "A (∥ b)", "relative_intensity": 17, "raman_active": true, "kinetic_energy": "O 72%, P 27%", "motion": "stretches P–O antisymmetrically"}, {"frequency_cm-1": 1107, "symmetry": "B (⊥ b)", "relative_intensity": 100, "raman_active": true, "kinetic_energy": "O 68%, P 31%", "motion": "stretches P–O antisymmetrically"}, {"frequency_cm-1": 1111, "symmetry": "A (∥ b)", "relative_intensity": 12, "raman_active": true, "kinetic_energy": "O 72%, P 27%", "motion": "stretches P–O antisymmetrically"}, {"frequency_cm-1": 1115, "symmetry": "A (∥ b)", "relative_intensity": 19, "raman_active": true, "kinetic_energy": "O 80%, P 20%", "motion": "stretches P–O"}, {"frequency_cm-1": 1116, "symmetry": "B (⊥ b)", "relative_intensity": 98, "raman_active": true, "kinetic_energy": "O 68%, P 31%", "motion": "stretches P–O antisymmetrically"}, {"frequency_cm-1": 1152, "symmetry": "B (⊥ b)", "relative_intensity": 0, "raman_active": true, "kinetic_energy": "O 91%", "motion": "stretches P–O symmetrically"}, {"frequency_cm-1": 1164, "symmetry": "A (∥ b)", "relative_intensity": 61, "raman_active": true, "kinetic_energy": "O 85%", "motion": "stretches P–O"}, {"frequency_cm-1": 1263, "symmetry": "B (⊥ b)", "relative_intensity": 5, "raman_active": true, "kinetic_energy": "O 71%, P 28%", "motion": "stretches P–O antisymmetrically"}]}, "ground_state": {"method": "r²SCAN", "program": "dft", "energy_above_hull_meV_per_atom": 10, "magnetic_order": "none"}, "notes_on_the_results": {"notes": ["The second strongest line, at 1116 cm⁻¹, is 98% as strong as the strongest, so a small error could make them change places.", "The Born charges, as means over directions and each element's atoms, are 2.88 for Al, 3.56 for P and −1.61 for O. A line's dipole needn't follow from the mean Born charges, since their principal values run from −2.99 to −0.97 for O.", "The remaining notes are on the crystal's structure and ground state.", "The crystal lies 10 meV per atom above another structure of this formula, a measured one (COD 9010367) in space group P3_121."]}, "run_times": {"this_property": ["r²SCAN DFPT Γ-point phonons, permittivity and Born charges with their ground state (12 atoms, 48 k-points, further k-points of its own for the field's response): 69 s on 16 vCPUs (Intel Xeon)."]}}